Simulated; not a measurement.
{"formula": "SrCaNF", "space_group": "R3m", "property": "point defect", "of": {"defect": "F vacancy"}, "method": {"name": "HSE06 supercell at one k-point, with the atoms held where r²SCAN left them after a search in PBEsol, and corrected for its size", "program": "VASP 6.6.1, with our DFT code for the band gap and the permittivities, and pydefect 0.10.1 for the correction", "known_error": "Seven anion vacancies' levels were 0.5 eV from measured ones on average."}, "notes": ["Charges from +1 to −1 were calculated, in a supercell of 48 atoms whose images lie 9.6 Å apart. There, at one mean-value k-point, away from Γ, VASP relaxed five defect structures with PBEsol, and then, with r²SCAN, the best at each charge that the defect held. A relaxation stops, often at its first step in the second functional, once it is predicted to gain under 4 meV more in the first or 8 meV in the second, and that gain is counted. One that runs out of steps may have up to 50 meV left. The size correction (after Kumagai and Oba) uses a static permittivity of 12 to 22 by axis.", "The remaining notes are on the crystal's structure and ground state.", "The gap in r²SCAN is typically 20 to 30% too narrow, by our tests."], "caution": "Some of these results are doubtful; see the notes after them.", "values": {"host_band_gap_eV": 2.85, "stable_charges": null, "transition_levels": [{"charges": "+1/0", "above_valence_band_eV": 1.17, "below_conduction_band_eV": 1.68}, {"charges": "0/-1", "above_valence_band_eV": 2.2, "below_conduction_band_eV": 0.65}]}, "structure": {"cell": {"a": 3.644, "c": 17.791}, "sites": [["Sr", "3a", 0, 0, 0], ["Ca", "3a", 0, 0, 0.4805], ["N", "3a", 0, 0, 0.7462], ["F", "3a", 0, 0, 0.2378]], "relaxed_in": "r²SCAN", "starting_structure": "a calculated one from the Open Quantum Materials Database"}, "ground_state": {"method": "r²SCAN", "program": "our DFT code", "energy_above_hull_meV_per_atom": 21, "magnetic_order": "none"}, "notes_on_the_results": {"notes": ["VASP then ran HSE06 on three of the defect's structures and on the perfect cell, with the atoms held. Those are the states that were stable in r²SCAN or might become so, and the hybrid hasn't tested any other charge. The valence-band top is the perfect cell's highest level, moved by r²SCAN's step from its k-point to the true top, and the gap of 2.9 eV is HSE06's by our DFT code.", "The study in r²SCAN has these doubts. A separate search, for the crystal's doping limits, found this defect lower, with a formation energy at the valence-band top of −1.35 eV at a charge of +2. So which charges are stable isn't settled, nor is any level or energy that this undercuts. The hybrid ran only on its structures, so a level beside a charge of +2 isn't settled here either.", "As the Fermi level rises through the gap, the defect's charge seems to go from +1 to 0, then −1. (+1/0) lies 1.17 eV above the valence-band top and 1.68 eV below the conduction-band bottom. (0/−1) lies 2.20 eV above the valence-band top and 0.65 eV below the conduction-band bottom.", "Counting from the valence-band top, the study from r²SCAN's energies, in the same gap, has (+1/0) at 1.25 eV; (0/−1) at 2.32 eV.", "At a charge of +1, its 3 nearest Ca (at first 2.65 Å away) move about 0.1 Å outwards, and its 3 nearest Sr (at first 2.70 Å away) move about 0.05 Å outwards. At a charge of 0, with one unpaired electron, its 3 nearest Ca (at first 2.65 Å away) move about 0.05 Å outwards, and its 3 nearest Sr (at first 2.70 Å away) move about 0.05 Å outwards. At a charge of −1, its 3 nearest Ca (at first 2.65 Å away) move by under 0.05 Å on average, and its 3 nearest Sr (at first 2.70 Å away) move by under 0.05 Å on average.", "HSE06 often makes so wide a gap too narrow, by a few tenths of an eV or, in the widest, by over 2 eV, so levels may lie further from one edge or both than is given, and one just inside the true gap may be missed."]}, "run_times": {"this_property": ["Our DFT code, r²SCAN single point (4 atoms, 196 k-points): 6 s on 4 vCPUs (Intel Xeon).", "Our DFT code, HSE06 single point with band energies (4 atoms, 196 k-points, bands at 2 k-points): 16 s on 16 vCPUs (AMD EPYC).", "Our DFT code, r²SCAN single point with band energies (4 atoms, 256 k-points, bands at 4 k-points): 6 s on 4 vCPUs (Intel Xeon).", "Our DFT code, r²SCAN DFPT Γ-point phonons, permittivity and Born charges with their ground state (4 atoms, 242 k-points, further k-points of its own for the field's response): 27 s on 4 vCPUs (Intel Xeon).", "pydefect, finite-size charge corrections, 7 runs: 1 to 2 s each on 4 vCPUs (AMD EPYC), summing to 8 s.", "Its runs, timed or not, include those on the perfect crystal, and the semilocal search for the defect's structures."]}}